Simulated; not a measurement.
{"formula": "Ca2ZnN2", "space_group": "I4/mmm", "property": "refractive index and optical absorption", "method": {"name": "r²SCAN by independent particles, moved to HSE06's gap, without excitons, local fields, phonons or spin–orbit coupling", "program": "dft", "known_error": "In our tests on 54 crystals with direct gaps over 1.2 eV, it missed the refractive index measured below the gap by 3% on average, while Abbe numbers were about a quarter too high, and absorption near the edge was often only half the measured."}, "notes": ["The onsets share the error of HSE06's gap. In our tests on 150 semiconductors to which it gave 1 to 4 eV, HSE06 missed the measured gap by 0.3 eV on average, and was up to about 1 eV too narrow in ionic ones."], "caution": "Some of these results are doubtful; see the notes after them.", "values": {"refractive_index_at_long_wavelengths": 2.37, "electronic_permittivity": 5.63, "refractive_index_at_589_nm": 2.6, "refractive_index_at_589_nm_by_polarisation": {"across c": 2.35, "along c": 3.03}, "birefringence_at_long_wavelengths": 0.486, "birefringence_at_589_nm": 0.688, "abbe_number": null, "onset_of_direct_absorption_at_1_per_μm_eV": 2.61, "onset_above_band_gap_eV": 0.96, "onset_of_direct_absorption_at_10_per_μm_eV": 2.93, "direct_absorption_at_589_nm_per_μm": 0.032, "efficiency_of_an_ideal_solar_cell_0.5_μm_thick_by_direct_absorption_percent": 6.9}, "structure": {"cell": {"a": 3.572, "c": 12.503}, "sites": [["Ca", "4e", 0, 0, 0.3369], ["Zn", "2a", 0, 0, 0], ["N", "4e", 0, 0, 0.1456]], "relaxed_in": "r²SCAN", "starting_structure": "a measured one from the Crystallography Open Database"}, "measured": ["The measured optical gap is about 1.6 eV, an indirect gap, at 300 K, by diffuse reflectance, on a polycrystal, taken here to be of the form with space group I4/mmm (Hinuma et al., Nature Communications, 2016).", "A measured optical gap includes the effect of vibrations, which usually narrow it, by as much as 1 eV in the widest gaps. The exciton's binding lowers it too, and only some calculations include that. It can lie above a calculated one where the gap is indirect or forbidden, or where it is read from a Tauc plot, which depends on the kind of transition that is assumed."], "ground_state": {"method": "r²SCAN", "program": "dft", "energy_above_hull_meV_per_atom": 0, "magnetic_order": "none"}, "notes_on_the_results": {"notes": ["Every transition is moved up by 0.60 eV, which makes the least direct gap 1.97 eV, as in HSE06. The band gap in HSE06 is 1.65 eV, and without phonons nothing is absorbed between the two.", "The transition across r²SCAN's least direct gap, at Γ, is forbidden or nearly so: its Kane energy 2|p|²/m is under 0.01 eV. The first transition at that point whose mean Kane energy is 1 eV or more lies 0.66 eV higher.", "Direct absorption that is under 1 per μm, but can still matter in a thick piece, begins at the least direct gap of 1.97 eV.", "The polarisations' onsets lie close together: their spread, from where one reaches 1 per μm to where all do, is 0.04 eV.", "Up to 9 eV, the mean ε₂, smoothed, has peaks of 10 at 4.3 eV and 6.5 at 6.1 eV.", "Light of 589 nm lies above the direct gap, so the index there is the real part of a complex one, which we haven't tested and which can change fast with the wavelength. The mean index rises by 0.2822 from 656 to 486 nm, for an Abbe number of 5.7, which doesn't count, since the crystal absorbs at or near those wavelengths.", "Sunlight (AM1.5G) offers 24.1 mA/cm² above the band gap of 1.65 eV, of which a film 500 nm thick on a mirror, with no reflection at its front, absorbs 5.7. With only the radiative loss of a perfect absorber with that gap, a film's efficiency would be 6.9%. That counts only direct absorption. With so indirect a gap a real film also absorbs with a phonon's help, as silicon does, and could be far more efficient.", "The remaining notes are on the crystal's structure and ground state.", "At its size, the gap in r²SCAN is typically 20 to 40% too narrow, by our tests, and can be under half the real one."]}, "run_times": {"this_property": ["HSE06 single point with band energies (5 atoms, 243 k-points, bands at 3 k-points): 17 s on 16 vCPUs (AMD EPYC).", "r²SCAN single point with independent-particle optics, 2 runs (5 atoms, 243 k-points): 6 s (1 k-point for the optics, 18 empty bands) and 35 s (28 empty bands) on 4 vCPUs.", "Together these used 7.3 vCPU-minutes."]}}